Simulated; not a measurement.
{"formula": "V5W6Mo", "space_group": "Immm", "property": "plasma frequency and Fermi velocity", "method": {"name": "r²SCAN", "program": "The DFT code and BoltzTraP2 26.3.1", "known_error": "In our tests on 28 metals, its plasma frequencies missed the measured ones by 13% in the median and were mostly too high, most of all in the magnets Fe and FeSn, at 1.7 and 2.6 times the measured."}, "notes": ["BoltzTraP2 interpolated the bands from 4063 irreducible k-points. The sums over the Fermi surface are at 300 K, without spin–orbit coupling. The plasma frequency is Drude's, unscreened. All electrons are taken to have one mean free path λ, which isn't calculated. Correlations that make electrons heavier are left out."], "values": {"plasma_frequency_eV": 6.81, "rms_fermi_velocity_1e5_m_per_s": 6.99, "resistivity_times_mean_free_path_1e-16_ohm_m2": 7.92, "lowest_plasma_frequency_eV": 6.55, "highest_plasma_frequency_eV": 7.23, "resistivity_times_mean_free_path_along_best_axis_1e-16_ohm_m2": 7.08, "resistivity_times_mean_free_path_along_worst_axis_1e-16_ohm_m2": 8.6}, "structure": {"cell": {"a": 4.359, "b": 6.167, "c": 13.067}, "sites": [["V", "2a", 0, 0, 0], ["V", "4i", 0, 0, 0.3323], ["V", "4j", 0.5, 0, 0.1668], ["W", "4h", 0, 0.2529, 0.5], ["W", "8l", 0, 0.2485, 0.1677], ["Mo", "2d", 0.5, 0, 0.5]], "relaxed_in": "r²SCAN", "starting_structure": "a calculated one from the Alexandria database"}, "ground_state": {"method": "r²SCAN", "program": "dft", "energy_above_hull_meV_per_atom": 12, "magnetic_order": "none"}, "notes_on_the_results": {"notes": ["The plasma frequency is 7.23 eV along b, 6.63 along c and 6.55 along a, with a root mean square of 6.81. On their own k-mesh, these sums have 0.53 states per eV and atom at the Fermi level.", "The resistivity times λ is 7.08 × 10⁻¹⁶ Ω m² along b, 8.23 along c and 8.60 along a, with a harmonic mean of 7.92."]}, "run_times": {"this_property": ["r²SCAN single point with band energies, 13 runs (12 atoms, 243 k-points): from 10 s (bands at 77 k-points) to 36 s (bands at 1,016 k-points) on 16 vCPUs (AMD EPYC), summing to 5.1 min.", "BoltzTraP2, band interpolation and Boltzmann transport, 4 runs (12 atoms, 12 bands): from 15 s (77 irreducible k-points) to 28 s (1,331 irreducible k-points) on 4 vCPUs (AMD EPYC), summing to 85 s.", "BoltzTraP2, band interpolation and Boltzmann transport (12 atoms, 12 bands, 4,063 irreducible k-points): 98 s on 32 vCPUs (AMD EPYC).", "Together these used 2.3 vCPU-hours."]}}